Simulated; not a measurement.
{"formula": "ZnInGaO4", "crystal": "ordered InGaZnO4", "space_group": "R3m", "property": "how much a point defect lowers the lattice thermal conductivity", "of": {"defect": "Na on Zn's site", "site": "3a (0, 0, -0.0004)", "charge": -1, "unpaired_electrons": 0, "guest's_distance_from_that_site_in_r²SCAN_Å": 0.05, "masses_amu": {"Na": 23.0, "Zn": 65.4}, "1e20_per_cm3_as_percent_of_the_atoms": 0.12}, "series": ["Defects on Zn's site in ordered InGaZnO4, at a charge of −1, as scatterers of heat", "Na on Zn's site in ordered InGaZnO4, at each charge, as a scatterer of heat", "Na on Zn's site in different crystals, at a charge of −1, as a scatterer of heat"], "method": {"programs": "VASP 6.6.1 for the forces, phono3py 4.13 for three-phonon scattering and the Boltzmann equation, FourPhonon 1.3 for four-phonon scattering, and our own scripts for the sum over the three lowest branches, isotope scattering (by Tamura's formula), relaxations, force constants and T-matrix", "steps": ["The defect's spin and starting structure were taken from a separate search of ours in VASP, among several structures. By that search's energies in r²SCAN, set against HSE06's band edges, this is its stable charge for Fermi levels from 0.88 to 3.03 eV above the valence-band top, in a gap of 3.03 eV.", "It was relaxed in r²SCAN in supercells of 63 and 175 sites, and from r²SCAN's structure in HSE06 and in PBEsol in 63, each at that method's own lattice constants, in a uniform background charge. Its distances and stretching constants are given for the large supercell in r²SCAN, and for the small one in the other two.", "In each of those, force constants were calculated for the guest and its first neighbours, and for any far-moved or spin-bearing atoms and their neighbours, by moves of ±0.02 Å, with symmetry used for equivalent atoms. In r²SCAN's small supercell that was done for the nearest 15 atoms, out to about the second neighbours, and every method takes the outer ones' part from there. HSE06 and PBEsol take the change from the small supercell to the large one from r²SCAN. Further out, to about 9 Å, the change in the force constants comes from the defect's strain and the pure crystal's third-order constants.", "Each phonon's rate of scattering is the T-matrix's, which holds to all orders for one defect in an endless crystal (after Mingo and others, 2010). It's averaged over the defect's orientations, multiplied by the concentration, and added to the phonon's other rates. A rate that is given for a frequency is a weighted mean over the phonons within about 12% of it, each scaled to it as the fourth power (or within about 20% and as the square, for the pure crystal's). So near a sharp resonance it can be far from the rate at that very frequency. Mass and bonds interfere, so their separate parts don't add up to the whole. A resonance here is a frequency at which one scattering channel's phase shift rises through an odd multiple of π/2, where that channel scatters as strongly as it can. It may be sharp or very broad, and is counted only if the shift goes on by at least 0.1π before it falls back. The shifts are found with the crystal's spectrum smoothed over about 0.2% of its highest frequency, so a resonance that needs a sharper feature of that spectrum, such as a flat band's edge, isn't counted. In 200 tests on coarser grids of frequencies and wavevectors, 96% gave the same result within 3%. In the others the lowest resonance moved by up to 60%, or was found on only one grid.", "The pure crystal was relaxed in each method, at 0 K and with no thermal expansion. HSE06's was relaxed in r²SCAN with the hybrid's change in the forces and stress added, as found in a supercell of 63 atoms.", "Its harmonic force constants come from moving each atom by ±0.02 Å, in r²SCAN in a supercell of 224 atoms. HSE06's and PBEsol's are those, plus the method's own difference from r²SCAN in 63 atoms. Each supercell has one k-point, away from Γ, and a cutoff of 420 eV. The dipoles' long-range part has VASP's Born charges in PBEsol, and the electronic permittivity in r²SCAN from our DFT code. It's multiplied by 1.07 in HSE06 and 0.89 in PBEsol, as fitted to their distant force constants.", "Its third- and fourth-order constants were fitted to the forces in small, randomly shaken supercells, in r²SCAN and in PBEsol. HSE06 has no fit of its own. It takes r²SCAN's, with the third order multiplied by 0.97, the ratio of the two methods' cubic forces in one shaken supercell.", "The conductivity is the lattice's alone, with three-phonon, four-phonon and natural isotope scattering, and is a mean over directions unless one is named. Relaxation times were summed over a mesh of 4,761 wavevectors, except in the three lowest branches, which our own script summed over 6,000 distinct ones that crowd towards Γ. There the three- and four-phonon rates are interpolated, with the three-phonon ones near Γ calculated on meshes two and four times as fine. For longer waves than were calculated, both are taken to fall as the square of the frequency. What the full solution of the Boltzmann equation adds to the relaxation times' result was taken from a mesh of 729 wavevectors, and the tunnelling between branches was added."], "known_error": "This method missed our pass mark against measurements at 300 K. For 11 impurities that give few free carriers, r²SCAN's added thermal resistivity is typically off by a factor of 1.6, either way, where the mark was 1.5. The worst three are off by 2.5 to 3, and the conductivity itself typically by 22%. Of 21 pairs of their samples that differ clearly, 15 are in the right order. A twelfth impurity gave no result. No oxide is in that check. It's much worse for dopants that give free carriers. For five in Si, 3C-SiC and GaN, the measured added resistivity is typically four times r²SCAN's, and can be far more, probably because the carriers' own scattering is left out. So these values aren't those of a crystal with that many free carriers. The change in the force constants is cut off beyond the nearest atoms, in every method alike. Against r²SCAN's own forces for a frozen sound wave, on ten dopants, that put the bonds' part of the scattering off by about 10% in the middle of the acoustic band, and by a typical factor of 1.5 (2.7 at worst) at the lowest frequencies tested, either way. Against published calculations of 12 defects, r²SCAN's added resistivity is within 40% for nine. For three shallow dopants it's about two to four times smaller than theirs, which we haven't explained."}, "results": {"r²SCAN": {"mean_conductivity_at_300_K_without_free_carriers_W_per_m_K": {"pure": 24.6, "1e17 per cm³": 24.6, "1e18 per cm³": 24.6, "1e19 per cm³": 24.4, "1e20 per cm³": 22.7, "1e21 per cm³": 15.7}, "defects_per_cm3_that_lower_it_by": {"a tenth": 1.3e+20, "half": "over 1e21"}, "with_1e20_defects_per_cm3": {"fall_at_300_K_percent": 7.8, "added_thermal_resistivity_at_300_K_m_K_per_kW": 3.4, "conductivity_at_300_K_with_part_of_the_scattering_W_per_m_K": {"the change of mass alone": 23.4, "the change of the bonds alone": 22.3}, "other_conductivities_W_per_m_K": {"across c, at 300 K": {"pure": 27.8, "with_defects": 25.4}, "along c, at 300 K": {"pure": 18.2, "with_defects": 17.3}, "at 200 K": {"pure": 43.5, "with_defects": 38.1}, "at 400 K": {"pure": 17.2, "with_defects": 16.2}, "at 600 K": {"pure": 10.6, "with_defects": 10.2}, "with boundaries that limit free paths to 20 nm, at 300 K": {"pure": 5.76, "with_defects": 5.39}, "with boundaries that limit free paths to 100 nm, at 300 K": {"pure": 10.4, "with_defects": 9.45}, "with boundaries that limit free paths to 1000 nm, at 300 K": {"pure": 17.0, "with_defects": 15.3}}, "below_which_half_of_the_heat_is_carried_by_relaxation_times_at_300_K": {"frequency_THz": {"pure": 1.7}, "free_path_nm": {"pure": 180}}, "mean_scattering_rates_of_phonons_at_300_K_per_ns": {"0.5 THz": {"by_the_defects": 0.016, "by_their_mass_alone": 0.0022, "by_their_bonds_alone": 0.014, "in_the_pure_crystal": 1.8}, "1 THz": {"by_the_defects": 0.24, "by_their_mass_alone": 0.037, "by_their_bonds_alone": 0.24, "in_the_pure_crystal": 8.0}, "1.5 THz": {"by_the_defects": 1.5, "by_their_mass_alone": 0.21, "by_their_bonds_alone": 2.1, "in_the_pure_crystal": 21}, "2 THz": {"by_the_defects": 2.3, "by_their_mass_alone": 0.7, "by_their_bonds_alone": 3.9, "in_the_pure_crystal": 37}, "3 THz": {"by_the_defects": 23, "by_their_mass_alone": 7.0, "by_their_bonds_alone": 40, "in_the_pure_crystal": 130}, "4 THz": {"by_the_defects": 18, "by_their_mass_alone": 20, "by_their_bonds_alone": 27, "in_the_pure_crystal": 170}}}, "lowest_resonance": {"frequency_THz": 4.9}, "the_guest's_neighbours": [{"to": "1 O", "distance_Å": 2.15, "stretching_constant_eV_per_Å2": 4.2}, {"to": "3 O", "distance_Å": 2.2, "stretching_constant_eV_per_Å2": 3.4}, {"to": "1 O", "distance_Å": 2.43, "stretching_constant_eV_per_Å2": 0.3}], "Zn's_neighbours_in_the_pure_crystal": [{"to": "1 O", "distance_Å": 1.97, "stretching_constant_eV_per_Å2": 5.5}, {"to": "3 O", "distance_Å": 2.0, "stretching_constant_eV_per_Å2": 4.9}, {"to": "1 O", "distance_Å": 2.52, "stretching_constant_eV_per_Å2": -0.7}], "principal_stiffnesses_against_moving_that_atom_alone_eV_per_Å2": {"Na": [6.8, 6.8, 8.0], "Zn in the pure crystal": [10.4, 10.4, 11.0]}}, "HSE06": {"mean_conductivity_at_300_K_without_free_carriers_W_per_m_K": {"pure": 25.5, "1e17 per cm³": 25.5, "1e18 per cm³": 25.5, "1e19 per cm³": 25.3, "1e20 per cm³": 23.5, "1e21 per cm³": 16.3}, "defects_per_cm3_that_lower_it_by": {"a tenth": 1.4e+20, "half": "over 1e21"}, "with_1e20_defects_per_cm3": {"fall_at_300_K_percent": 7.8, "added_thermal_resistivity_at_300_K_m_K_per_kW": 3.3, "conductivity_at_300_K_with_part_of_the_scattering_W_per_m_K": {"the change of mass alone": 24.3, "the change of the bonds alone": 22.9}, "other_conductivities_W_per_m_K": {"across c, at 300 K": {"pure": 28.7, "with_defects": 26.2}, "along c, at 300 K": {"pure": 19.1, "with_defects": 18.1}, "at 200 K": {"pure": 44.8, "with_defects": 39.2}, "at 400 K": {"pure": 17.8, "with_defects": 16.8}, "at 600 K": {"pure": 11.0, "with_defects": 10.6}, "with boundaries that limit free paths to 20 nm, at 300 K": {"pure": 5.88, "with_defects": 5.5}, "with boundaries that limit free paths to 100 nm, at 300 K": {"pure": 10.7, "with_defects": 9.7}, "with boundaries that limit free paths to 1000 nm, at 300 K": {"pure": 17.4, "with_defects": 15.7}}, "below_which_half_of_the_heat_is_carried_by_relaxation_times_at_300_K": {"frequency_THz": {"pure": 1.7}, "free_path_nm": {"pure": 180}}, "mean_scattering_rates_of_phonons_at_300_K_per_ns": {"0.5 THz": {"by_the_defects": 0.015, "by_their_mass_alone": 0.0021, "by_their_bonds_alone": 0.013, "in_the_pure_crystal": 1.7}, "1 THz": {"by_the_defects": 0.22, "by_their_mass_alone": 0.034, "by_their_bonds_alone": 0.22, "in_the_pure_crystal": 8.2}, "1.5 THz": {"by_the_defects": 1.4, "by_their_mass_alone": 0.18, "by_their_bonds_alone": 1.9, "in_the_pure_crystal": 20}, "2 THz": {"by_the_defects": 2.3, "by_their_mass_alone": 0.6, "by_their_bonds_alone": 3.7, "in_the_pure_crystal": 35}, "3 THz": {"by_the_defects": 24, "by_their_mass_alone": 5.7, "by_their_bonds_alone": 37, "in_the_pure_crystal": 120}, "4 THz": {"by_the_defects": 18, "by_their_mass_alone": 19, "by_their_bonds_alone": 32, "in_the_pure_crystal": 170}}}, "lowest_resonance": {"frequency_THz": 4.9}, "the_guest's_neighbours": [{"to": "1 O", "distance_Å": 2.15, "stretching_constant_eV_per_Å2": 4.0}, {"to": "3 O", "distance_Å": 2.18, "stretching_constant_eV_per_Å2": 3.4}, {"to": "1 O", "distance_Å": 2.46, "stretching_constant_eV_per_Å2": 0.1}], "Zn's_neighbours_in_the_pure_crystal": [{"to": "1 O", "distance_Å": 1.98, "stretching_constant_eV_per_Å2": 5.2}, {"to": "3 O", "distance_Å": 2.0, "stretching_constant_eV_per_Å2": 4.9}, {"to": "1 O", "distance_Å": 2.54, "stretching_constant_eV_per_Å2": -0.8}], "principal_stiffnesses_against_moving_that_atom_alone_eV_per_Å2": {"Na": [6.5, 6.7, 7.6], "Zn in the pure crystal": [10.7, 10.7, 10.9]}}, "PBEsol": {"mean_conductivity_at_300_K_without_free_carriers_W_per_m_K": {"pure": 23.3, "1e17 per cm³": 23.3, "1e18 per cm³": 23.3, "1e19 per cm³": 23.1, "1e20 per cm³": 21.5, "1e21 per cm³": 14.8}, "defects_per_cm3_that_lower_it_by": {"a tenth": 1.4e+20, "half": "over 1e21"}, "with_1e20_defects_per_cm3": {"fall_at_300_K_percent": 7.8, "added_thermal_resistivity_at_300_K_m_K_per_kW": 3.6, "conductivity_at_300_K_with_part_of_the_scattering_W_per_m_K": {"the change of mass alone": 22.2, "the change of the bonds alone": 20.9}, "other_conductivities_W_per_m_K": {"across c, at 300 K": {"pure": 26.2, "with_defects": 24.0}, "along c, at 300 K": {"pure": 17.5, "with_defects": 16.5}, "at 200 K": {"pure": 41.0, "with_defects": 35.9}, "at 400 K": {"pure": 16.3, "with_defects": 15.4}, "at 600 K": {"pure": 10.2, "with_defects": 9.82}, "with boundaries that limit free paths to 20 nm, at 300 K": {"pure": 5.48, "with_defects": 5.14}, "with boundaries that limit free paths to 100 nm, at 300 K": {"pure": 9.81, "with_defects": 8.96}, "with boundaries that limit free paths to 1000 nm, at 300 K": {"pure": 16.0, "with_defects": 14.5}}, "below_which_half_of_the_heat_is_carried_by_relaxation_times_at_300_K": {"frequency_THz": {"pure": 1.6}, "free_path_nm": {"pure": 190}}, "mean_scattering_rates_of_phonons_at_300_K_per_ns": {"0.5 THz": {"by_the_defects": 0.02, "by_their_mass_alone": 0.0024, "by_their_bonds_alone": 0.018, "in_the_pure_crystal": 1.9}, "1 THz": {"by_the_defects": 0.3, "by_their_mass_alone": 0.04, "by_their_bonds_alone": 0.32, "in_the_pure_crystal": 8.4}, "1.5 THz": {"by_the_defects": 1.8, "by_their_mass_alone": 0.22, "by_their_bonds_alone": 2.6, "in_the_pure_crystal": 22}, "2 THz": {"by_the_defects": 2.8, "by_their_mass_alone": 0.79, "by_their_bonds_alone": 5.3, "in_the_pure_crystal": 40}, "3 THz": {"by_the_defects": 17, "by_their_mass_alone": 8.5, "by_their_bonds_alone": 48, "in_the_pure_crystal": 120}, "4 THz": {"by_the_defects": 21, "by_their_mass_alone": 21, "by_their_bonds_alone": 28, "in_the_pure_crystal": 190}}}, "lowest_resonance": {"frequency_THz": 4.7}, "the_guest's_neighbours": [{"to": "1 O", "distance_Å": 2.14, "stretching_constant_eV_per_Å2": 4.1}, {"to": "3 O", "distance_Å": 2.19, "stretching_constant_eV_per_Å2": 3.3}, {"to": "1 O", "distance_Å": 2.44, "stretching_constant_eV_per_Å2": 0.3}], "Zn's_neighbours_in_the_pure_crystal": [{"to": "1 O", "distance_Å": 1.97, "stretching_constant_eV_per_Å2": 5.4}, {"to": "3 O", "distance_Å": 2.0, "stretching_constant_eV_per_Å2": 4.7}, {"to": "1 O", "distance_Å": 2.52, "stretching_constant_eV_per_Å2": -0.7}], "principal_stiffnesses_against_moving_that_atom_alone_eV_per_Å2": {"Na": [6.0, 6.2, 7.7], "Zn in the pure crystal": [10.0, 10.0, 10.5]}}}, "agreement": "At 300 K, 1e20 of these defects per cm³ lower the mean conductivity by 7.8% in r²SCAN, 7.8% in HSE06 and 7.8% in PBEsol. So the methods agree closely on the added resistivity, whose largest value is 1.09 times the smallest. Beside that of the Zn that it replaces, the guest's mean stiffness is 32% lower in r²SCAN, 36% lower in HSE06 and 35% lower in PBEsol. In every method the change of the bonds alone scatters more than that of mass. The lowest resonance is at 4.9 THz in r²SCAN, 4.9 THz in HSE06 and 4.7 THz in PBEsol.", "structure": {"host": {"cell_in_Å": {"r²SCAN": {"a": 3.317, "c": 25.809}, "HSE06": {"a": 3.313, "c": 25.837}, "PBEsol": {"a": 3.317, "c": 25.791}}, "sites_in_r²SCAN": [["Zn", "3a", 0.0, 0.0, -0.0004], ["In", "3a", 0.0, 0.0, 0.2153], ["Ga", "3a", 0.0, 0.0, 0.4313], ["O", "3a", 0.0, 0.0, 0.0973], ["O", "3a", 0.0, 0.0, 0.3548], ["O", "3a", 0.0, 0.0, 0.507], ["O", "3a", 0.0, 0.0, 0.9232]], "starting_structure": "a calculated one from the Materials Project"}, "the_guest's_place_in_r²SCAN_as_fractions_of_the_cell": [0.001, 0.0, 0.002], "nearby_atoms_in_r²SCAN_in_Å_from_the_guest_with_x_along_a_and_y_in_the_plane_of_a_and_b": [["Na", 0.0, 0.0, 0.0], ["O", 0.0, 0.0, -2.15], ["O", -1.84, -1.06, 0.57], ["O", 0.0, 2.12, 0.57], ["O", 1.84, -1.06, 0.57], ["O", 0.0, 0.0, 2.43], ["Ga", -1.68, -0.97, 2.46], ["Ga", 0.0, 1.93, 2.46], ["Ga", 1.67, -0.97, 2.46], ["Zn", 1.66, -2.89, -0.06], ["Zn", 1.66, 2.88, -0.06], ["Zn", -1.67, 2.88, -0.06], ["Zn", 3.33, 0.0, -0.06], ["Zn", -3.34, 0.0, -0.06], ["Zn", -1.67, -2.89, -0.06]]}, "notes": {"on all the methods": ["These values are for this defect alone, spread at random, with no clusters or precipitates. The higher concentrations may be far more than the crystal can dissolve.", "A charged defect comes with free carriers or with other defects that balance its charge, and their own scattering is left out, as is any heat that carriers conduct. For a shallow dopant, the free carriers can scatter more than the dopant does.", "The charge's pull on the ions is included only within the supercell. In 16 tests in r²SCAN, carrying it on to 11 Å by Coulomb's law typically raised the added resistivity by about 10% (from −4 to +21%), so it's probably a little low here, unless other charges screen that pull. The rates at the lowest frequencies typically rose by half, and at most nearly threefold, while some others fell. In 56 more tests it moved the lowest resonance by over 10% in about a tenth, and at most by a factor of two.", "In r²SCAN the defect has less symmetry in the small supercell than in the large one. So where HSE06 and PBEsol split neighbours or stiffnesses that are alike in r²SCAN, that's probably their small supercell's doing.", "Spin–orbit coupling is left out.", "In r²SCAN, the added resistivity at 1e20 per cm³ changes by 0.11% without the finest mesh of wavevectors, by relaxation times, and by 17% if the second neighbours' own force constants come from the strain alone. So the change in the bonds reaches far, and some of it probably lies beyond the atoms that were moved.", "The real material's atoms are disordered, which scatters phonons strongly. This ordered model conducts much better, so a defect lowers its conductivity by a larger share.", "The pure crystal's own force constants and scattering rates were calculated once beforehand, in 1,491 core-hours, which the runs below leave out.", "VASP prints its BRMIX warning once in a charged cell's first, rough run, since that starts from neutral atoms' density. That one is harmless."]}, "run_times": ["r²SCAN relaxation in VASP, 2 runs (63 atoms): 330 to 1,512 s each on 16 vCPUs (AMD EPYC, Intel Xeon).", "r²SCAN force constants in VASP, 2 runs (63 atoms): 3,151 to 3,847 s each on 16 vCPUs (AMD EPYC, Intel Xeon).", "the change in the force constants, and the supercell's stability, 4 runs: 1 to 2 s each on 4 vCPUs (AMD EPYC).", "r²SCAN relaxation in VASP (175 atoms): 6,777 s on 32 vCPUs (Intel Xeon).", "r²SCAN force constants in VASP, 4 runs (175 atoms): 1,997 to 2,866 s each on 32 vCPUs (AMD EPYC).", "the T-matrix, and the Boltzmann equation in phono3py, 3 runs: 236 to 357 s each on 16 vCPUs (AMD EPYC).", "the scattering's phase shifts, for any resonances, 3 runs: 75 to 96 s each on 16 vCPUs (AMD EPYC).", "HSE06 relaxation in VASP (63 atoms): 1,083 s on 16 vCPUs (AMD EPYC).", "HSE06 force constants in VASP, 5 runs (63 atoms): 1,668 to 2,592 s each on 16 vCPUs (AMD EPYC, Intel Xeon).", "PBEsol relaxation in VASP (63 atoms): 285 s on 16 vCPUs (Intel Xeon).", "PBEsol force constants in VASP (63 atoms): 1,949 s on 16 vCPUs (AMD EPYC)."]}